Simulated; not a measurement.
{"material": "amorphous SiO₂/largely crystalline HfO₂ with an oxide layer of 75% Pm and 25% Pb", "family": "dipole layers between amorphous silica and largely crystalline hafnia", "design": {"dopant": "Pm", "codopant": "Pb", "share": 25}, "added_cations_1e14_per_cm2": {"Pb": 1.81, "Pm": 5.44}, "method": "Learned potentials made this structure. NEP89 quenched the two films, and PET-MAD relaxed them, and then, with every mass set to 25 u, melted the middle of the stack at 5000 K, held it at 3200 K for 4.5 ps, cooled it to 1400 K in 9 ps and then to 100 K, and relaxed it. r²SCAN in our DFT code at 500 eV (PAW, Γ point, dipole correction) then relaxed it for up to 12 steps, towards 0.12 eV/Å. Atoms tagged 0 stayed where the potentials put them, and those tagged 2 moved as one body. The undoped stacks' and crystalline oxides' values were calculated beforehand in our DFT code, with the same PAW files. A threshold shift is the vacuum step of a blank, which is the same stack with a layer of HfO₂, less this stack's. The learned potential is poor for open 4f shells, so it melted La in place of Pm, and only the DFT relaxation tells the two apart. There Pm is trivalent, with its 4f electrons held in the core, so their levels are left out of the gap.", "check_against_measurements": "This method missed its check: for six elements, differences between mean shifts were 0.32 V off, where 0.25 was allowed and predicting no change gives 0.44. That supports a large change's direction, and not its size. The other quantities are unchecked. No measured shift was compared for Pb. No measured shift was compared for Pm.", "limits": "There is no silicon channel, gate metal or fixed charge, and the layer was put at the interface by hand. The potentials have no explicit long-range electrostatics. PET-MAD's energies favour large dipoles more than r²SCAN's do, so it probably exaggerates differences between layers. The slab's free faces can set its gap. The melt's height is fixed by an assumed volume for each oxide, which the added thickness mostly repeats.", "note": "This is one small glass. Its step scatters from glass to glass by 0.6 to 1.2 V, depending on the layer, so only the mean of many is a prediction. A state's shares are as our DFT code divides it among the atoms, and another division would give other shares.", "caution": "Some of these results are doubtful; see the notes after them.", "zero_of_the_shifts": "The blank only adds HfO₂ to HfO₂, which should shift nothing, yet its vacuum step lies 0.26 ± 0.05 V from that of the stack with no layer, for an unknown cause. So the zero of these shifts is unsure by about that much, and those from the blank were mostly more negative than the measured ones.", "threshold_shift_of_all_cells_V": {"mean": -0.621, "standard_error": 0.069, "cells": 128, "mean_from_the_stack_with_no_layer": -0.356}, "r2SCAN": {"vacuum_step_hafnia_less_silica_eV": -0.713, "slab_gap_eV": 4.175, "highest_filled_state_shares": {"O": 0.94, "Si": 0.0, "Hf": 0.04, "Pm": 0.0, "Pb": 0.01}, "lowest_empty_state_shares": {"O": 0.58, "Si": 0.29, "Hf": 0.03, "Pm": 0.07, "Pb": 0.04}, "threshold_shift_V": -0.171, "largest_force_left_eV_per_angstrom": 0.116, "dopants": {"Pb": {"effective_coordination_number": 4.37, "oxygen_bond_angstrom": 2.47, "share_of_its_oxygens_on_Si": 0.1, "share_of_its_oxygens_on_Hf": 0.9}, "Pm": {"effective_coordination_number": 5.49, "oxygen_bond_angstrom": 2.376, "share_of_its_oxygens_on_Si": 0.38, "share_of_its_oxygens_on_Hf": 0.69}}, "Si_O_Si_bridges": 41, "oxygens_on_one_Si": 13, "O_O_bonds": 0}, "structure_from_the_learned_potentials": {"cell_angstrom": [10.5, 10.5, 30.0], "elements": "O Si O O O O Si O O O Si O O Si O O Si Si Si O O Si O O O Si Si O Si O O O Si O O Si Si O O Si O Si O Si O O O O Si Si O O Si O O Si O O Si O O O O O O O Si O O O Si O O O Hf O O O O O Hf O O Hf O O Hf O O O Hf O O O Hf O O O Hf O Hf O O O O O O O O O O O Hf O O Hf Hf Hf O O Hf O O Hf Hf Hf Hf Hf Hf Hf O O O Hf Hf Hf O O O O O O Hf O Pm O O O O O Pb O O O Pm O Pm Pm Pm O O Pb Pm", "tags": "0100100010110011011101001011001101001001100010000001001000010111011011111122122211121122122121122121112221121222221121222221212221111111211112121111111111111111111", "positions_angstrom": [[7.891, 5.193, 6.618], [0.244, 3.462, 12.677], [6.822, 0.282, 8.348], [1.609, 0.13, 8.298], [1.762, 1.667, 10.569], [0.536, 1.276, 6.177], [8.693, 3.921, 7.282], [8.406, 7.182, 8.319], [0.647, 10.018, 12.137], [0.491, 7.145, 8.212], [9.254, 2.999, 9.906], [7.92, 2.08, 10.094], [2.058, 3.404, 5.668], [9.74, 7.282, 9.258], [9.766, 6.411, 10.586], [6.817, 8.734, 10.303], [4.563, 2.6, 8.556], [3.823, 9.391, 10.975], [2.904, 4.739, 11.86], [9.718, 3.982, 13.824], [5.439, 8.671, 8.051], [9.994, 9.215, 11.464], [3.94, 5.146, 5.529], [1.858, 6.798, 5.938], [2.875, 5.438, 10.348], [4.308, 0.776, 6.228], [8.331, 4.013, 14.804], [8.89, 8.61, 12.389], [6.03, 9.64, 9.202], [7.02, 7.79, 6.145], [2.679, 6.449, 15.076], [3.358, 0.255, 11.858], [7.302, 1.797, 8.614], [9.937, 8.87, 9.893], [4.41, 7.724, 5.783], [0.564, 7.515, 6.615], [5.968, 7.609, 11.153], [9.622, 7.086, 5.987], [4.414, 2.258, 5.479], [3.203, 1.819, 11.234], [0.915, 2.118, 13.163], [1.221, 1.483, 9.1], [6.127, 2.892, 8.654], [3.434, 6.524, 6.265], [4.03, 5.516, 12.685], [3.928, 3.719, 7.602], [5.436, 10.142, 5.87], [4.317, 1.161, 7.82], [8.194, 6.815, 6.739], [3.628, 3.622, 6.013], [8.135, 2.38, 7.33], [1.351, 4.702, 12.458], [0.884, 2.815, 6.597], [3.536, 6.479, 7.875], [10.136, 1.755, 9.31], [1.424, 10.497, 6.676], [8.848, 4.271, 8.843], [2.868, 0.084, 5.94], [5.616, 8.594, 6.434], [9.858, 3.51, 11.3], [0.703, 9.109, 6.358], [3.235, 5.0, 17.31], [3.284, 3.135, 12.16], [4.754, 10.228, 9.963], [10.112, 3.799, 6.509], [4.149, 2.345, 10.063], [3.59, 6.698, 9.527], [1.507, 2.741, 8.113], [5.136, 6.725, 10.066], [6.737, 6.718, 12.217], [1.558, 7.638, 15.02], [3.023, 8.2, 10.149], [4.499, 3.927, 19.696], [6.567, 6.124, 20.814], [10.024, 0.584, 22.991], [8.276, 9.968, 22.704], [1.123, 5.924, 18.841], [6.524, 9.646, 24.516], [8.275, 7.244, 22.512], [8.272, 1.995, 22.505], [8.296, 2.067, 20.442], [2.233, 8.909, 14.254], [7.549, 8.792, 19.535], [4.773, 8.499, 24.094], [10.001, 6.034, 20.971], [4.844, 4.817, 15.332], [1.272, 8.5, 24.097], [1.272, 4.722, 22.707], [6.439, 3.669, 17.484], [4.773, 9.969, 22.702], [8.273, 3.246, 24.091], [6.86, 3.352, 20.227], [8.274, 4.72, 22.705], [0.813, 0.642, 15.796], [8.357, 7.054, 20.361], [3.024, 1.953, 24.461], [3.028, 7.205, 24.469], [6.306, 0.088, 16.048], [6.523, 5.833, 22.996], [3.088, 1.052, 20.765], [9.287, 9.822, 18.967], [8.415, 5.484, 15.471], [4.771, 4.721, 22.706], [6.52, 7.205, 24.464], [6.522, 1.954, 24.459], [5.373, 6.562, 18.139], [5.75, 7.228, 14.977], [4.769, 7.246, 22.509], [2.476, 8.558, 19.559], [4.771, 1.995, 22.505], [10.02, 1.952, 24.464], [1.273, 9.97, 22.704], [3.023, 0.584, 22.99], [1.27, 7.248, 22.515], [4.219, 8.578, 16.614], [6.681, 1.734, 17.188], [8.275, 8.498, 24.095], [1.533, 0.376, 14.015], [3.022, 9.646, 24.517], [1.27, 1.997, 22.507], [4.772, 3.246, 24.091], [10.025, 9.645, 24.52], [10.02, 7.203, 24.473], [1.092, 1.616, 20.278], [10.023, 5.836, 22.999], [2.667, 4.628, 19.109], [1.271, 3.248, 24.093], [6.525, 0.583, 22.989], [3.022, 5.836, 22.998], [5.711, 5.579, 13.779], [0.604, 0.402, 18.679], [1.945, 2.812, 18.914], [6.54, 0.854, 20.901], [1.249, 7.175, 20.358], [6.333, 4.908, 18.998], [4.935, 1.998, 20.286], [6.522, 4.394, 24.519], [10.009, 2.877, 19.822], [4.83, 8.564, 11.995], [9.829, 0.536, 20.879], [8.102, 6.037, 18.629], [10.022, 4.393, 24.521], [4.294, 6.469, 16.39], [3.021, 4.394, 24.521], [6.775, 8.489, 17.246], [5.208, 1.251, 18.45], [1.289, 8.03, 16.594], [8.965, 8.989, 17.236], [2.949, 5.991, 20.784], [10.099, 8.237, 19.77], [2.487, 4.045, 15.316], [7.176, 4.218, 13.65], [8.265, 2.691, 15.752], [0.514, 4.27, 16.512], [2.392, 9.772, 17.557], [3.342, 0.818, 14.618], [4.746, 9.606, 14.516], [10.31, 2.292, 17.15], [10.04, 6.305, 17.007], [0.17, 7.062, 14.46], [8.206, 1.18, 18.449], [4.683, 7.958, 20.327], [9.16, 6.364, 12.807]]}, "structure_after_r2SCAN": {"cell_angstrom": [10.5, 10.5, 30.0], "elements": "O Si O O O O Si O O O Si O O Si O O Si Si Si O O Si O O O Si Si O Si O O O Si O O Si Si O O Si O Si O Si O O O O Si Si O O Si O O Si O O Si O O O O O O O Si O O O Si O O O Hf O O O O O Hf O O Hf O O Hf O O O Hf O O O Hf O O O Hf O Hf O O O O O O O O O O O Hf O O Hf Hf Hf O O Hf O O Hf Hf Hf Hf Hf Hf Hf O O O Hf Hf Hf O O O O O O Hf O Pm O O O O O Pb O O O Pm O Pm Pm Pm O O Pb Pm", "tags": "0100100010110011011101001011001101001001100010000001001000010111011011111122122211121122122121122121112221121222221121222221212221111111211112121111111111111111111", "positions_angstrom": [[7.891, 5.193, 6.618], [0.121, 3.597, 12.603], [6.822, 0.282, 8.348], [1.609, 0.13, 8.298], [1.733, 1.708, 10.566], [0.536, 1.276, 6.177], [8.693, 3.921, 7.282], [8.406, 7.182, 8.319], [0.45, 10.242, 12.024], [0.491, 7.145, 8.212], [9.27, 2.97, 9.843], [7.932, 2.072, 10.086], [2.058, 3.404, 5.668], [9.74, 7.282, 9.258], [9.743, 6.424, 10.585], [6.762, 8.716, 10.327], [4.563, 2.6, 8.556], [3.784, 9.442, 10.929], [2.834, 4.821, 11.87], [9.38, 4.117, 13.526], [5.439, 8.671, 8.051], [9.887, 9.3, 11.391], [3.94, 5.146, 5.529], [1.858, 6.798, 5.938], [2.774, 5.493, 10.339], [4.308, 0.776, 6.228], [7.98, 3.921, 14.472], [8.814, 8.671, 12.324], [6.03, 9.64, 9.202], [7.02, 7.79, 6.145], [2.275, 6.482, 14.806], [3.328, 0.293, 11.817], [7.302, 1.797, 8.614], [9.896, 8.883, 9.841], [4.41, 7.724, 5.783], [0.564, 7.515, 6.615], [5.87, 7.622, 11.184], [9.622, 7.086, 5.987], [4.414, 2.258, 5.479], [3.168, 1.877, 11.236], [0.702, 2.268, 13.218], [1.221, 1.483, 9.1], [6.127, 2.892, 8.654], [3.434, 6.524, 6.265], [4.002, 5.592, 12.629], [3.928, 3.719, 7.602], [5.436, 10.142, 5.87], [4.317, 1.161, 7.82], [8.194, 6.815, 6.739], [3.628, 3.622, 6.013], [8.135, 2.38, 7.33], [1.273, 4.794, 12.484], [0.884, 2.815, 6.597], [3.536, 6.479, 7.875], [10.121, 1.712, 9.236], [1.424, 10.497, 6.676], [8.848, 4.271, 8.843], [2.868, 0.084, 5.94], [5.616, 8.594, 6.434], [9.957, 3.544, 11.14], [0.703, 9.109, 6.358], [2.717, 5.113, 17.117], [3.182, 3.198, 12.15], [4.757, 10.253, 9.945], [10.112, 3.799, 6.509], [4.133, 2.374, 10.066], [3.534, 6.722, 9.526], [1.507, 2.741, 8.113], [5.071, 6.734, 10.084], [6.643, 6.746, 12.261], [1.143, 7.644, 14.892], [2.99, 8.253, 10.097], [3.918, 3.855, 19.315], [6.02, 6.025, 20.47], [9.415, 0.489, 22.652], [7.668, 9.873, 22.366], [0.508, 5.911, 18.508], [5.916, 9.551, 24.177], [7.666, 7.149, 22.174], [7.663, 1.899, 22.166], [7.683, 1.951, 20.109], [1.779, 8.957, 14.165], [7.0, 8.716, 19.179], [4.164, 8.403, 23.755], [9.416, 5.933, 20.628], [4.498, 4.882, 15.242], [0.664, 8.405, 23.758], [0.664, 4.626, 22.368], [6.019, 3.558, 17.188], [4.164, 9.874, 22.363], [7.664, 3.15, 23.752], [6.262, 3.271, 19.934], [7.665, 4.624, 22.366], [0.468, 0.692, 15.758], [7.802, 6.971, 20.026], [2.416, 1.858, 24.122], [2.419, 7.109, 24.13], [5.936, -0.061, 15.762], [5.915, 5.738, 22.657], [2.496, 1.002, 20.402], [8.765, 9.714, 18.618], [7.8, 5.493, 14.973], [4.162, 4.626, 22.367], [5.911, 7.11, 24.125], [5.914, 1.858, 24.12], [4.899, 6.577, 17.917], [5.44, 7.303, 14.96], [4.161, 7.15, 22.17], [1.964, 8.496, 19.281], [4.162, 1.899, 22.166], [9.411, 1.857, 24.125], [0.664, 9.874, 22.365], [2.414, 0.489, 22.651], [0.661, 7.152, 22.176], [3.759, 8.648, 16.441], [6.158, 1.618, 16.893], [7.666, 8.402, 23.756], [1.205, 0.466, 13.98], [2.413, 9.551, 24.178], [0.661, 1.902, 22.168], [4.163, 3.15, 23.752], [9.416, 9.549, 24.181], [9.412, 7.107, 24.134], [0.5, 1.538, 19.962], [9.414, 5.74, 22.66], [2.052, 4.586, 18.835], [0.663, 3.152, 23.754], [5.916, 0.487, 22.65], [2.413, 5.74, 22.659], [5.641, 5.536, 13.84], [0.077, 0.295, 18.408], [1.309, 2.774, 18.577], [5.931, 0.762, 20.545], [0.674, 7.134, 20.045], [5.79, 4.83, 18.672], [4.352, 1.948, 19.95], [5.914, 4.298, 24.18], [9.383, 2.775, 19.423], [4.738, 8.602, 11.995], [9.234, 0.486, 20.557], [7.595, 5.974, 18.257], [9.414, 4.298, 24.182], [3.81, 6.533, 16.175], [2.412, 4.298, 24.182], [6.315, 8.361, 16.947], [4.646, 1.194, 18.097], [0.874, 7.966, 16.475], [8.55, 8.714, 16.959], [2.3, 5.856, 20.481], [9.531, 8.26, 19.664], [2.077, 3.978, 15.225], [6.724, 3.872, 13.433], [8.022, 2.674, 15.504], [-0.006, 4.265, 16.209], [1.902, 9.764, 17.328], [3.01, 0.83, 14.566], [4.32, 9.562, 14.404], [9.818, 2.31, 16.993], [9.547, 6.289, 16.711], [-0.268, 7.048, 14.403], [7.671, 1.05, 18.115], [4.198, 7.976, 19.985], [8.935, 6.451, 12.684]]}, "notes_on_the_results": {"known_limit": "Where our DFT code holds a lanthanide's 4f shell in the core, it uses pslibrary's PAW files with an added f projector. That projector was set by agreement with VASP, so a repeat in VASP isn't wholly independent. "}, "run_times": ["melt and quench of 2 cells with the learned potential PET-MAD, 64 runs (163 atoms): 2,333 to 4,987 s each on 4 vCPUs (AMD EPYC, Intel Xeon).", "r²SCAN relaxation in our DFT code, 128 runs (163 atoms): 156 to 1,598 s each on 16 vCPUs (AMD EPYC, Intel Xeon).", "HSE06 single point in our DFT code, 4 runs (163 atoms): 1,265 to 1,348 s each on 16 vCPUs (AMD EPYC, Intel Xeon)."]}